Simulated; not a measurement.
{"formula": "CsUTe2", "space_group": "P6_3/mmc", "property": "effective masses", "method": {"name": "r²SCAN+rVV10 without spin–orbit coupling or phonons, as the bare bands' conductivity masses, averaged over each edge's carriers at 300 K", "program": "The DFT code and BoltzTraP2 26.3.1", "known_error": "We have no test on magnets or on f bands, whose masses depend strongly on the functional."}, "notes": ["A carrier's mass is the harmonic mean over directions.", "The distance to the next band is the least at one k-point, among the states within 0.1 eV of the edge.", "The moments are held in their order, which a real crystal may have lost at 300 K. Another order, even of nearly the same energy, can halve or double a heavy mass.", "Values are capped at 50 mₑ. A heavier mass is only rough, and the interpolation's noise can make it far too light.", "In reality an actinide's 5f bands are much changed by spin–orbit coupling and by correlation, which are left out, so the figures for any edge that is made of them are only a rough guide.", "The remaining notes are on the crystal's structure and ground state.", "A partly filled 5f shell has several states in r²SCAN, and a calculation can end in one that is up to 0.1 eV per atom above the lowest, with another gap and another ranking of the magnetic orders.", "The ground state's moments on uranium are the spins alone, without the orbital moments that spin–orbit coupling brings. The real moments on uranium, and their order, may be quite different, or they may vanish.", "Spin–orbit coupling, which is left out, splits the 5f bands of uranium, and may change the band gap markedly.", "r²SCAN+rVV10 can choose the wrong magnetic order, or give one to a crystal that really has none."], "caution": "Some of these results are doubtful; see the notes after them.", "values": {"electron_mass_mₑ": 0.51, "electron_masses_by_direction_mₑ": {"in the ab plane": 0.34, "along c": 44}, "electron_density_of_states_mass_mₑ": 1.3, "effective_density_of_conduction_states_at_300_K_per_cm3": 3.8e+19, "distance_to_the_next_conduction_band_of_its_spin_eV": 0.15, "hole_mass_mₑ": 2.2, "hole_masses_by_direction_mₑ": {"in the ab plane": 1.5, "along c": "over 50"}, "hole_density_of_states_mass_mₑ": 5.3, "effective_density_of_valence_states_at_300_K_per_cm3": 3.1e+20, "distance_to_the_next_valence_band_of_its_spin_eV": 0.0}, "structure": {"cell": {"a": 4.635, "c": 17.758}, "sites": [["Cs", "2c", "1/3", "2/3", 0.25], ["U", "2a", 0, 0, 0], ["Te", "4f", "1/3", "2/3", 0.5986]], "relaxed_in": "r²SCAN+rVV10", "starting_structure": "a calculated one from the Alexandria database"}, "ground_state": {"method": "r²SCAN+rVV10", "program": "dft", "energy_above_hull_meV_per_atom": 0, "magnetic_order": "antiferromagnetic"}, "notes_on_the_results": {"notes": ["Holes: 1.49 mₑ in the ab plane and over 100000 along c, with a harmonic mean of 2.24. Their density-of-states mass, with all bands and valleys, is 5.34 mₑ. At the edge's own wavevector, the next band of its spin lies 0.01 eV lower. Among the states within 0.1 eV of the edge, that vertical distance falls to zero.", "The gap of these bands, 0.27 eV, is well under HSE06's, 1.17, so their edges may be other states than the real ones, or have other shapes.", "The magnetic cell is twice as large as the crystal's primitive cell. That folds the bands, so the next band can be the same one, brought from another wavevector.", "The remaining notes are on the crystal's structure and ground state.", "In r²SCAN+rVV10, a gap as narrow as this crystal's is often half the real one, or less."]}, "run_times": {"this_property": ["r²SCAN+rVV10 single point with band energies, 7 runs (16 atoms, 128 k-points, spin-polarised): from 3.5 min (bands at 24 k-points) to 24 min (bands at 320 k-points) on 16 vCPUs (Intel Xeon), summing to 81 min.", "BoltzTraP2, band interpolation and Boltzmann transport (16 atoms, 18 bands, 76 irreducible k-points): 7 s on 4 vCPUs (AMD EPYC).", "Together these used 22 vCPU-hours."]}}